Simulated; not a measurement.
{"formula": "Mn6Ga2N", "space_group": "P4/mmm", "property": "magnetic ground state among collinear orders", "method": {"name": "r²SCAN", "program": "dft", "known_error": "On metals of V to Ni other than oxides and halides in our tests, it told rightly whether a magnet has a net moment or is an antiferromagnet in 82 of 96, made strong magnets' net moments 14% too large on average, and gave moments to 13 of 22 that have no magnetic order. Its competing phases and elements may have used any of our builds. Put on one zero, their energies agreed within 0.13 meV per atom in nine of ten, but about one magnetic run in fifty ended in another state."}, "notes": ["The moments are spins alone, and a site's is that within a sphere whose radius is about 0.4 of its atom's shortest bond.", "A label such as Mn1 counts that element's sites, in the structure's order.", "Moments that are too large can reverse the polarisation's sign, as they do in iron.", "In our tests r²SCAN made most magnetic metals' net moments too large, a few by over half. A weak moment can be several times too large, and even a large one may not be real.", "r²SCAN's large moments on Mn made several metals' volumes over 5% too large in our tests."], "caution": "Some of these results are doubtful; see the notes after them.", "values": {"magnetic_order": "ferrimagnetic", "kind_of_order_is_decided_in_this_method": true, "net_moment_μB_per_formula_unit": 7.54, "magnetisation_T": 0.72, "site_moments_μB": {"Mn1": 3.86, "Mn2": 3.18, "Mn3": -3.18, "Ga": -0.06, "N": -0.04}, "spin_polarisation_at_fermi_level_percent": -2, "list_of_orders": [{"order": "the ground state's order (spins opposed in all of the Mn1–Mn3 pairs at 2.73 Å, none of the Mn2–Mn2 pairs at 2.77 Å, none of the Mn3–Mn3 pairs at 3.79 Å, none of the bridged Mn2–Mn2 pairs at 3.92 Å and none of the Mn3–Mn3 pairs at 4.09 Å)", "energy_meV_per_magnetic_atom": -70}, {"order": "spins opposed in all of the Mn1–Mn3 pairs at 2.73 Å, all of the Mn2–Mn2 pairs at 2.77 Å, none of the Mn3–Mn3 pairs at 3.79 Å, none of the bridged Mn2–Mn2 pairs at 3.92 Å and all of the Mn3–Mn3 pairs at 4.09 Å", "energy_meV_per_magnetic_atom": -68}, {"order": "spins opposed in half of the Mn1–Mn3 pairs at 2.73 Å, all of the Mn2–Mn2 pairs at 2.77 Å, none of the Mn3–Mn3 pairs at 3.79 Å, none of the bridged Mn2–Mn2 pairs at 3.92 Å and none of the Mn3–Mn3 pairs at 4.09 Å", "energy_meV_per_magnetic_atom": -65}, {"order": "spins opposed in half of the Mn1–Mn3 pairs at 2.73 Å, half of the Mn2–Mn2 pairs at 2.77 Å, none of the Mn3–Mn3 pairs at 3.79 Å, all of the bridged Mn2–Mn2 pairs at 3.92 Å and all of the Mn3–Mn3 pairs at 4.09 Å", "energy_meV_per_magnetic_atom": -24}, {"order": "parallel spins", "energy_meV_per_magnetic_atom": 0}]}, "structure": {"cell": {"a": 3.992, "c": 7.694}, "sites": [["Mn", "2e", 0, 0.5, 0.5], ["Mn", "2f", 0, 0.5, 0], ["Mn", "2g", 0, 0, 0.2588], ["Ga", "2h", 0.5, 0.5, 0.2608], ["N", "1a", 0, 0, 0]], "relaxed_in": "r²SCAN", "starting_structure": "a calculated one, made by putting other elements into a structure from the Materials Project or the Crystallography Open Database and relaxing it with the learned potential PET-OMat"}, "ground_state": {"method": "r²SCAN", "program": "dft", "energy_above_hull_meV_per_atom": 17}, "notes_on_the_results": {"notes": ["By their coarse meshes of k-points, the list's energies can be several meV off.", "The polarisation is averaged over about 0.1 eV, and is negative since it favours the minority spin.", "Spins are opposed in all of the Mn1–Mn3 pairs at 2.73 Å and in all of the Mn2–Mn3 pairs at 2.82 Å. The pairs that N bridges at over 140° are Mn–N–Mn at 3.99 Å (180°), all parallel.", "This is the lowest state found from 27 collinear starts. The list's distances and energies, per Mn, are from rougher runs with fewer k-points, on the structure relaxed from parallel spins. With the two compared states relaxed and with the full k-points, this state lies 81 meV per Mn below parallel spins. The list leaves out further states, from −61 up."]}}